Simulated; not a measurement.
{"formula": "Ti3Co2Sn3", "space_group": "P-62m", "property": "orbital make-up of the electronic states", "method": {"name": "r²SCAN, with Löwdin's projections of the states", "program": "our DFT code", "known_error": "In our tests on 61 crystals, our DFT code and VASP agreed within 0.05 eV on a centre and 1 point on a share nine times in ten, but another choice of orbitals often changes a share by 10 to 60% of itself, and typically moves a centre by 0.1 eV, or by 0.3 for an early metal's d and 0.7 for a metal's p."}, "notes": ["Our DFT code projects the states on free atoms' orbitals, made orthogonal by Löwdin's method, and our own script averages over energy, so counts and shares are approximate.", "A shell's centre is the mean energy of the middle 80% of its filled states, over all its element's atoms, and its marks are the means around their 10% and 90% points. Its count includes its share of the bonds, so a formally empty shell has one too.", "Energies are from the Fermi level, and states are counted down to −12 eV, or −17 for Ti 3d, Sn 5s and Sn 5p. A shell may have gaps between its marks, so its centre is a mean and needn't be a level. Weight in a distant band can pull a mark far out, and the centre too.", "Densities of states are of both spins, and are converged to about 5%, except beside narrow peaks and in dips. Those at the Fermi level are averaged over about 0.1 eV, so beside a steep edge they take in its tail.", "The rest of the states lies in shells that aren't named, such as most elements' outer s, or in no orbital, as between the atoms. Most metals' empty p shells aren't projected on, so their neighbours' counts and shares take in part of that weight.", "These states are calculated without spin–orbit coupling, which would split Sn 5p.", "The remaining notes are on the crystal's structure and ground state.", "r²SCAN puts the magnetic metals Cr, Fe and Co too low in energy beside many of their compounds, so one that has been made can seem unstable, most of all where that element is among its competing phases.", "r²SCAN can give a metal moments that are too large, or that the real one lacks, and can choose the wrong order."], "values": {"filled_shells": {"Ti 3d": {"electrons_per_atom": 3.0, "centre_eV": -2.06, "lower_mark_eV": -4.9, "upper_mark_eV": -0.4}, "Co 3d": {"electrons_per_atom": 7.8, "centre_eV": -2.32, "lower_mark_eV": -3.8, "upper_mark_eV": -1.1}, "Sn 5s": {"electrons_per_atom": 1.4, "centre_eV": -8.33, "lower_mark_eV": -10.6, "upper_mark_eV": -3.6}, "Sn 5p": {"electrons_per_atom": 3.0, "centre_eV": -3.74, "lower_mark_eV": -7.3, "upper_mark_eV": -1.3}}, "states_at_the_fermi_level_per_eV_per_atom": 0.66, "mean_states_per_eV_per_atom_in_ranges_from_the_fermi_level": {"−1.5 to 0 eV": 0.69, "−0.3 to 0 eV": 0.57, "0 to 0.3 eV": 0.76, "0 to 1.5 eV": 1.19}, "shares_at_the_fermi_level_percent": {"Ti 3d": 56, "Co 3d": 25, "Sn 5p": 12, "Sn 5s": 2, "the rest": 6}, "states_at_the_fermi_level_per_eV_per_atom_of_its_element": {"Ti 3d": 0.97, "Co 3d": 0.65, "Sn 5s": 0.032, "Sn 5p": 0.21}}, "structure": {"cell": {"a": 7.103, "c": 3.101}, "sites": [["Ti", "3f", 0.3953, 0, 0], ["Co", "2d", "1/3", "2/3", 0.5], ["Sn", "3g", 0.7397, 0, 0.5]], "relaxed_in": "r²SCAN", "starting_structure": "a calculated one from the Alexandria database"}, "ground_state": {"method": "r²SCAN", "program": "our DFT code", "energy_above_hull_meV_per_atom": 98, "magnetic_order": "antiferromagnetic"}, "notes_on_the_results": {"notes": ["Within 1.5 eV of the Fermi level the density of states, per eV and atom and averaged over about 0.1 eV, is highest (1.78) at +1.20 eV. Within 1.5 eV of the Fermi level it is lowest (0.31) at −0.50 eV."]}, "run_times": {"this_property": ["Our DFT code, r²SCAN single point with density of states (8 atoms, 396 k-points, 2,541-point k-mesh for the density of states, spin-polarised): 1.9 min on 16 vCPUs (Intel Xeon)."]}}